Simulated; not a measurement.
{"series": "β-Hydride elimination from X in Ta(O)X3, in the gas", "what_changes": "the ligand X", "about": "These values are gathered from the members' own records, and the series may have further members that aren't given here. A pair of members is compared in the methods that have both. The methods disagree on it if two put it in opposite orders, each by more than any stated margin, and it's otherwise too close to tell if one is within that margin. Signs are counted likewise. A percentage is null where the mean size is within the margin. Agreement between methods doesn't show that they're right.", "quantities": [{"quantity": "the reaction's enthalpy at 298 K, in kJ/mol", "methods_and_checks": ["Single points, in Gaussian bases, on PBE0-D3(BJ) structures, with shared vibrational and spin–orbit terms. CCSD(T) is in a triple-zeta basis, with MP2's correction to quadruple zeta. A member may never have been made. The check that follows covers only the members that are marked as within it. On 16 measured enthalpies of reductive elimination (of H2, CH4, SiH4 or a halogen, mostly from groups 13 and 14), ωB97M-V is off by a mean of 11 kJ/mol (3.7%), and passes the marks that were set beforehand."], "members": [{"member": "Ta(O)Et3 (X = Et)", "ωB97M-V": 124.5, "PBE0-D3(BJ)": 138.2, "r²SCAN-D4": 132.3, "ωB97M(2)": 125.2, "CCSD(T)": 121.5}, {"member": "TaO(NMe2)3 (X = NMe2, dimethylamido)", "ωB97M-V": 183.0, "PBE0-D3(BJ)": 196.0, "r²SCAN-D4": 191.6, "ωB97M(2)": 186.9, "CCSD(T)": 184.1}, {"member": "TaO(OiPr)3 (X = OiPr, isopropoxo)", "ωB97M-V": 198.5, "PBE0-D3(BJ)": 203.8, "r²SCAN-D4": 204.0, "ωB97M(2)": 202.0, "CCSD(T)": 208.7}], "agreement": {"margin": 4.0, "all methods": {"on_each_member's_sign": {"agree": 3, "disagree": 0}, "on_each_pair's_order": {"agree": 3, "disagree": 0}}, "PBE0-D3(BJ) against ωB97M-V": {"on_each_member's_sign": {"agree": 3, "disagree": 0}, "on_each_pair's_order": {"agree": 3, "disagree": 0}, "mean_difference": 10.7, "mean_absolute_difference_as_percent_of_the_mean_size": 6.3, "mean_absolute_difference_in_changes_between_members_as_percent_of_their_mean_size": 11.4}, "r²SCAN-D4 against ωB97M-V": {"on_each_member's_sign": {"agree": 3, "disagree": 0}, "on_each_pair's_order": {"agree": 3, "disagree": 0}, "mean_difference": 7.3, "mean_absolute_difference_as_percent_of_the_mean_size": 4.3, "mean_absolute_difference_in_changes_between_members_as_percent_of_their_mean_size": 4.2}, "ωB97M(2) against ωB97M-V": {"on_each_member's_sign": {"agree": 3, "disagree": 0}, "on_each_pair's_order": {"agree": 3, "disagree": 0}, "mean_difference": 2.7, "mean_absolute_difference_as_percent_of_the_mean_size": 1.6, "mean_absolute_difference_in_changes_between_members_as_percent_of_their_mean_size": 4.3}, "CCSD(T) against ωB97M-V": {"on_each_member's_sign": {"agree": 3, "disagree": 0}, "on_each_pair's_order": {"agree": 3, "disagree": 0}, "mean_difference": 2.77, "mean_absolute_difference_as_percent_of_the_mean_size": 2.8, "mean_absolute_difference_in_changes_between_members_as_percent_of_their_mean_size": 17.8}}}, {"quantity": "the saddle point's enthalpy over the separate reactants at 298 K, in kJ/mol", "methods_and_checks": ["Single points, in Gaussian bases, on PBE0-D3(BJ) structures, with shared vibrational and spin–orbit terms. CCSD(T) is in a triple-zeta basis, with MP2's correction to quadruple zeta. A member may never have been made. The check that follows covers only the members that are marked as within it. A check on 9 measured activation energies (of β-hydride elimination from alkyls of B, Al and Ga, and of the decay of SiH4, Si2H6 and GeH4) missed its marks, as only 5 gave a saddle in PBE0. With ωB97M-V added for such saddles, 9 of the same cases give one, and ωB97M-V is off by a mean of 10 kJ/mol (6.3%), and most on Si2H6, whose saddle lies under its products. Its changes between like molecules are 83% off, and too few are clear for a verdict."], "members": [{"member": "Ta(O)Et3 (X = Et)", "note": "PBE0-D3(BJ) gave no saddle here that could be followed down to both sides, so for this barrier the structures and vibrations of the saddle and the reactants are ωB97M-V's. In enthalpy the saddle lies below the separate products, so parting those takes more than this barrier.", "ωB97M-V": 116.4, "PBE0-D3(BJ)": 126.1, "r²SCAN-D4": 119.0, "ωB97M(2)": 113.0, "CCSD(T)": 115.0}, {"member": "TaO(NMe2)3 (X = NMe2, dimethylamido)", "ωB97M-V": 193.5, "PBE0-D3(BJ)": 201.5, "r²SCAN-D4": 190.7, "ωB97M(2)": 193.7, "CCSD(T)": 193.5}, {"member": "TaO(OiPr)3 (X = OiPr, isopropoxo)", "note": "In enthalpy the saddle lies below the separate products, so parting those takes more than this barrier.", "ωB97M-V": 179.8, "PBE0-D3(BJ)": 186.2, "r²SCAN-D4": 179.9, "ωB97M(2)": 182.0, "CCSD(T)": 189.6}], "agreement": {"margin": 4.0, "all methods": {"on_each_member's_sign": {"agree": 3, "disagree": 0}, "on_each_pair's_order": {"agree": 2, "disagree": 0, "too_close_to_tell": 1}}, "PBE0-D3(BJ) against ωB97M-V": {"on_each_member's_sign": {"agree": 3, "disagree": 0}, "on_each_pair's_order": {"agree": 3, "disagree": 0}, "mean_difference": 8.03, "mean_absolute_difference_as_percent_of_the_mean_size": 4.9, "mean_absolute_difference_in_changes_between_members_as_percent_of_their_mean_size": 4.3}, "r²SCAN-D4 against ωB97M-V": {"on_each_member's_sign": {"agree": 3, "disagree": 0}, "on_each_pair's_order": {"agree": 3, "disagree": 0}, "mean_difference": -0.0333, "mean_absolute_difference_as_percent_of_the_mean_size": 1.1, "mean_absolute_difference_in_changes_between_members_as_percent_of_their_mean_size": 7.0}, "ωB97M(2) against ωB97M-V": {"on_each_member's_sign": {"agree": 3, "disagree": 0}, "on_each_pair's_order": {"agree": 3, "disagree": 0}, "mean_difference": -0.333, "mean_absolute_difference_as_percent_of_the_mean_size": 1.2, "mean_absolute_difference_in_changes_between_members_as_percent_of_their_mean_size": 7.3}, "CCSD(T) against ωB97M-V": {"on_each_member's_sign": {"agree": 3, "disagree": 0}, "on_each_pair's_order": {"agree": 2, "disagree": 0, "too_close_to_tell": 1}, "mean_difference": 2.8, "mean_absolute_difference_as_percent_of_the_mean_size": 2.3, "mean_absolute_difference_in_changes_between_members_as_percent_of_their_mean_size": 14.5}}}]}